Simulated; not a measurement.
{"material": "amorphous SiO₂/largely crystalline HfO₂ with an oxide layer of 50% Cs and 50% Tl", "family": "dipole layers between amorphous silica and largely crystalline hafnia", "design": {"dopant": "Tl", "codopant": "Cs", "share": 50}, "added_cations_1e14_per_cm2": {"Cs": 3.63, "Tl": 3.63}, "method": "Learned potentials made this structure. NEP89 quenched the two films, and PET-MAD relaxed them, and then, with every mass set to 25 u, melted the middle of the stack at 5000 K, held it at 3200 K for 4.5 ps, cooled it to 1400 K in 9 ps and then to 100 K, and relaxed it. r²SCAN at 500 eV (PAW, Γ point, dipole correction) then relaxed it for up to 12 steps, towards 0.12 eV/Å. Atoms tagged 0 stayed where the potentials put them, and those tagged 2 moved as one body. The undoped stacks' and crystalline oxides' values were calculated beforehand in the DFT code, with the same PAW files. A threshold shift is the vacuum step of a blank, which is the same stack with a layer of HfO₂, less this stack's.", "check_against_measurements": "This method missed its check: for six elements, differences between mean shifts were 0.32 V off, where 0.25 was allowed and predicting no change gives 0.44. That supports a large change's direction, and not its size. The other quantities are unchecked. No measured shift was compared for Cs. No measured shift was compared for Tl.", "limits": "There is no silicon channel, gate metal or fixed charge, and the layer was put at the interface by hand. The potentials have no explicit long-range electrostatics. PET-MAD's energies favour large dipoles more than r²SCAN's do, so it probably exaggerates differences between layers. The slab's free faces can set its gap. The melt's height is fixed by an assumed volume for each oxide, which the added thickness mostly repeats.", "note": "This is one small glass. Its step scatters from glass to glass by 0.6 to 1.2 V, depending on the layer, so only the mean of many is a prediction. A state's shares are as the DFT code divides it among the atoms, and another division would give other shares.", "zero_of_the_shifts": "The blank only adds HfO₂ to HfO₂, which should shift nothing, yet its vacuum step lies 0.26 ± 0.05 V from that of the stack with no layer, for an unknown cause. So the zero of these shifts is unsure by about that much, and those from the blank were mostly more negative than the measured ones.", "threshold_shift_of_all_cells_V": {"mean": -1.722, "standard_error": 0.103, "cells": 122, "mean_from_the_stack_with_no_layer": -1.457}, "r2SCAN": {"vacuum_step_hafnia_less_silica_eV": 0.127, "slab_gap_eV": 3.106, "highest_filled_state_shares": {"Si": 0.0, "O": 0.95, "Hf": 0.04, "Tl": 0.0, "Cs": 0.0}, "lowest_empty_state_shares": {"Si": 0.01, "O": 0.28, "Hf": 0.05, "Tl": 0.58, "Cs": 0.09}, "threshold_shift_V": -1.394, "largest_force_left_eV_per_angstrom": 0.981, "dopants": {"Cs": {"effective_coordination_number": 5.5, "oxygen_bond_angstrom": 3.057, "share_of_its_oxygens_on_Si": 0.43, "share_of_its_oxygens_on_Hf": 0.62}, "Tl": {"effective_coordination_number": 2.73, "oxygen_bond_angstrom": 2.513, "share_of_its_oxygens_on_Si": 0.42, "share_of_its_oxygens_on_Hf": 0.58}}, "Si_O_Si_bridges": 46, "oxygens_on_one_Si": 4, "O_O_bonds": 0}, "structure_from_the_learned_potentials": {"cell_angstrom": [10.5, 10.5, 30.0], "elements": "Si O Si O O O O O O Si O O Si O O O Si O O O Si O O O Si O O O O O Si O Si Si Si Si Si Si O O O O O Si Si O O O Si O O Si O Si Si O O Si O Si O O O O Si O O O O O Si O O O O Hf O O O O Hf O O Hf O Hf Hf O O O O O Hf O Hf O Hf O Hf Hf Hf O Hf O Hf O Hf O Hf O O Hf O O Hf O Hf O O O O O O Hf Hf Hf Hf O O O O Hf O O O O O O O O O Hf O O Tl O O Tl Cs Cs O O Cs Tl Cs Tl", "tags": "110101100111101110000000111110101111000111001001001010011001101110010001122221121222121211112112111212122211222112112211121112211222222211112212111111111111", "positions_angstrom": [[0.163, 5.481, 12.685], [9.858, 0.904, 10.712], [9.562, 9.841, 6.616], [0.247, 5.425, 14.259], [8.583, 8.67, 6.008], [1.054, 4.233, 12.108], [1.436, 1.534, 12.096], [3.155, 3.699, 8.171], [9.185, 4.072, 5.911], [5.253, 6.049, 13.337], [1.904, 0.078, 9.956], [0.503, 9.376, 11.759], [7.945, 8.017, 9.744], [2.905, 9.26, 7.904], [3.965, 8.966, 10.513], [5.59, 3.487, 9.967], [2.68, 9.206, 9.516], [1.441, 1.63, 7.607], [7.373, 2.01, 6.091], [2.531, 6.176, 7.621], [7.741, 3.559, 6.542], [5.068, 5.57, 7.901], [2.299, 7.861, 5.68], [6.284, 1.317, 8.362], [0.818, 0.37, 11.122], [1.252, 2.938, 9.883], [9.567, 7.85, 9.985], [4.995, 4.739, 12.373], [7.943, 0.407, 12.53], [8.574, 0.166, 7.633], [7.363, 9.503, 12.014], [7.752, 3.458, 8.198], [4.302, 8.803, 12.133], [6.805, 2.62, 9.269], [4.475, 4.185, 10.931], [8.717, 1.616, 11.655], [7.122, 0.737, 7.106], [2.515, 6.272, 6.003], [0.587, 4.054, 7.627], [3.266, 9.51, 13.102], [3.386, 3.083, 11.406], [3.707, 5.361, 10.078], [2.121, 0.061, 5.703], [1.067, 1.28, 6.038], [7.93, 6.672, 12.153], [4.037, 5.784, 5.526], [10.129, 0.573, 5.703], [1.651, 7.979, 9.814], [3.575, 5.255, 8.455], [0.416, 9.106, 7.128], [0.768, 6.866, 11.996], [7.108, 8.424, 6.707], [9.195, 2.631, 12.761], [5.492, 5.781, 6.34], [1.964, 9.177, 6.578], [7.482, 9.422, 10.404], [5.812, 9.397, 12.459], [1.657, 3.068, 8.343], [7.347, 8.009, 8.266], [1.778, 2.985, 11.401], [7.303, 6.804, 10.647], [6.373, 9.893, 6.548], [4.427, 7.229, 12.607], [6.87, 6.191, 13.245], [0.434, 7.979, 10.859], [0.985, 2.749, 5.329], [1.237, 5.369, 5.455], [7.654, 2.179, 10.563], [6.233, 7.219, 6.074], [6.572, 4.59, 6.014], [0.334, 4.105, 6.026], [8.255, 8.237, 12.607], [9.364, 6.818, 19.06], [2.314, 8.173, 22.851], [0.551, 3.24, 24.666], [4.063, 7.06, 23.137], [5.808, 5.653, 22.652], [9.487, 4.193, 18.74], [4.052, 1.174, 20.88], [7.567, 0.433, 24.603], [3.997, 7.916, 19.178], [4.059, 3.244, 24.664], [0.557, 0.431, 24.609], [4.056, 1.809, 23.139], [9.311, 1.616, 18.972], [0.563, 7.057, 23.144], [9.234, 5.371, 20.488], [7.554, 3.242, 24.662], [4.11, 4.382, 20.367], [0.516, 6.818, 21.049], [0.527, 1.641, 21.031], [7.425, 4.298, 20.23], [9.305, 4.392, 24.239], [0.497, 4.287, 20.858], [5.783, 5.371, 20.6], [2.301, 0.396, 22.654], [9.23, 0.272, 20.49], [8.388, 2.751, 16.512], [5.96, 0.526, 20.362], [2.305, 4.392, 24.239], [2.179, 0.404, 20.47], [5.806, 2.924, 22.844], [0.561, 8.149, 19.581], [4.055, 5.683, 24.605], [0.553, 1.806, 23.137], [4.069, 8.492, 24.666], [7.671, 8.016, 19.214], [7.526, 9.591, 20.482], [5.808, 4.393, 24.233], [7.562, 8.492, 24.664], [5.813, 8.176, 22.842], [5.861, 6.319, 16.912], [1.912, 4.181, 18.736], [9.306, 5.652, 22.658], [2.284, 5.307, 20.438], [1.787, 1.414, 18.826], [9.316, 9.645, 24.235], [9.316, 8.174, 22.85], [6.337, 1.607, 18.715], [0.489, 9.634, 20.888], [9.428, 9.266, 18.896], [0.567, 8.489, 24.671], [6.436, 4.518, 17.458], [7.761, 3.011, 18.319], [0.478, 2.88, 19.35], [7.558, 1.808, 23.133], [5.816, 9.642, 24.234], [7.601, 6.82, 20.97], [5.857, 6.682, 19.047], [5.81, 0.4, 22.652], [7.554, 5.685, 24.611], [7.562, 7.059, 23.138], [4.059, 0.433, 24.607], [2.304, 2.92, 22.854], [9.311, 0.399, 22.647], [2.299, 5.648, 22.656], [2.109, 6.789, 19.016], [4.137, 7.309, 17.235], [4.021, 6.916, 20.963], [7.208, 7.758, 17.15], [0.557, 5.681, 24.616], [2.314, 9.642, 24.239], [2.437, 9.242, 19.313], [9.305, 2.927, 22.846], [9.156, 5.446, 16.475], [7.618, 1.539, 21.083], [5.072, 5.899, 14.936], [0.208, 2.869, 14.622], [3.958, 2.668, 17.589], [4.984, 9.728, 15.752], [9.122, 5.599, 12.137], [5.299, 9.406, 19.246], [6.741, 3.05, 14.239], [2.062, 5.746, 16.761], [9.19, 10.467, 16.327], [1.443, 8.541, 14.109]]}, "structure_after_r2SCAN": {"cell_angstrom": [10.5, 10.5, 30.0], "elements": "Si O Si O O O O O O Si O O Si O O O Si O O O Si O O O Si O O O O O Si O Si Si Si Si Si Si O O O O O Si Si O O O Si O O Si O Si Si O O Si O Si O O O O Si O O O O O Si O O O O Hf O O O O Hf O O Hf O Hf Hf O O O O O Hf O Hf O Hf O Hf Hf Hf O Hf O Hf O Hf O Hf O O Hf O O Hf O Hf O O O O O O Hf Hf Hf Hf O O O O Hf O O O O O O O O O Hf O O Tl O O Tl Cs Cs O O Cs Tl Cs Tl", "tags": "110101100111101110000000111110101111000111001001001010011001101110010001122221121222121211112112111212122211222112112211121112211222222211112212111111111111", "positions_angstrom": [[0.178, 5.613, 12.767], [9.816, 1.055, 10.688], [9.562, 9.841, 6.616], [0.436, 5.925, 14.314], [8.583, 8.67, 6.008], [0.975, 4.28, 12.226], [1.394, 1.588, 12.088], [3.155, 3.699, 8.171], [9.185, 4.072, 5.911], [5.181, 5.947, 13.015], [1.853, 0.155, 9.931], [0.407, 9.449, 11.688], [7.949, 7.995, 9.752], [2.905, 9.26, 7.904], [3.976, 9.093, 10.441], [5.42, 3.387, 9.732], [2.655, 9.287, 9.51], [1.441, 1.63, 7.607], [7.373, 2.01, 6.091], [2.531, 6.176, 7.621], [7.741, 3.559, 6.542], [5.068, 5.57, 7.901], [2.299, 7.861, 5.68], [6.284, 1.317, 8.362], [0.755, 0.442, 11.099], [1.271, 3.039, 9.902], [9.568, 7.865, 9.92], [5.36, 4.71, 11.959], [7.922, 0.424, 12.471], [8.574, 0.166, 7.633], [7.331, 9.518, 11.986], [7.752, 3.458, 8.198], [4.282, 8.786, 12.043], [6.758, 2.622, 9.223], [4.454, 4.145, 10.779], [8.62, 1.684, 11.627], [7.122, 0.737, 7.106], [2.515, 6.272, 6.003], [0.587, 4.054, 7.627], [3.243, 9.391, 13.059], [3.34, 3.191, 11.479], [3.646, 5.37, 10.055], [2.121, 0.061, 5.703], [1.067, 1.28, 6.038], [7.879, 6.715, 12.266], [4.037, 5.784, 5.526], [10.129, 0.573, 5.703], [1.647, 8.057, 9.8], [3.575, 5.255, 8.455], [0.416, 9.106, 7.128], [0.744, 6.895, 11.893], [7.108, 8.424, 6.707], [8.991, 2.73, 12.731], [5.492, 5.781, 6.34], [1.964, 9.177, 6.578], [7.477, 9.409, 10.384], [5.776, 9.422, 12.412], [1.657, 3.068, 8.343], [7.347, 8.009, 8.266], [1.711, 3.07, 11.462], [7.349, 6.802, 10.707], [6.373, 9.893, 6.548], [4.439, 7.174, 12.28], [6.727, 6.364, 13.339], [0.412, 8.043, 10.823], [0.985, 2.749, 5.329], [1.237, 5.369, 5.455], [7.516, 2.21, 10.564], [6.233, 7.219, 6.074], [6.572, 4.59, 6.014], [0.334, 4.105, 6.026], [8.223, 8.294, 12.649], [8.203, 5.753, 18.456], [1.131, 7.106, 22.191], [-0.632, 2.173, 24.006], [2.88, 5.992, 22.477], [4.626, 4.586, 21.992], [8.291, 3.138, 18.005], [2.878, 0.115, 20.188], [6.384, -0.634, 23.943], [2.852, 6.876, 18.502], [2.876, 2.177, 24.004], [-0.625, -0.636, 23.948], [2.874, 0.742, 22.479], [8.128, 0.562, 18.306], [-0.62, 5.99, 22.484], [8.023, 4.265, 19.848], [6.372, 2.175, 24.002], [2.92, 3.301, 19.713], [-0.589, 5.755, 20.376], [-0.655, 0.593, 20.365], [6.233, 3.246, 19.543], [8.123, 3.325, 23.579], [-0.722, 3.232, 20.189], [4.571, 4.287, 19.964], [1.119, -0.671, 21.994], [8.082, -0.762, 19.852], [7.183, 1.397, 15.79], [4.805, -0.518, 19.749], [1.122, 3.324, 23.579], [0.994, -0.64, 19.818], [4.624, 1.857, 22.184], [-0.558, 7.088, 18.944], [2.873, 4.616, 23.945], [-0.63, 0.739, 22.477], [2.887, 7.425, 24.006], [6.49, 7.008, 18.715], [6.384, 8.559, 19.956], [4.625, 3.326, 23.573], [6.38, 7.425, 24.004], [4.631, 7.109, 22.182], [4.848, 5.38, 16.347], [0.734, 3.106, 18.117], [8.123, 4.585, 21.998], [1.089, 4.266, 19.737], [0.53, 0.295, 18.133], [8.133, 8.578, 23.575], [8.134, 7.107, 22.19], [5.194, 0.53, 18.057], [-0.658, 8.576, 20.237], [8.247, 8.2, 18.312], [-0.615, 7.422, 24.011], [5.448, 3.513, 16.681], [6.609, 1.928, 17.574], [-0.708, 1.833, 18.675], [6.376, 0.741, 22.473], [4.633, 8.574, 23.574], [6.433, 5.745, 20.344], [4.701, 5.618, 18.429], [4.628, -0.668, 21.992], [6.371, 4.618, 23.951], [6.38, 5.992, 22.478], [2.877, -0.634, 23.947], [1.121, 1.853, 22.194], [8.129, -0.668, 21.987], [1.117, 4.581, 21.996], [0.976, 5.736, 18.256], [3.14, 6.487, 16.544], [2.843, 5.838, 20.284], [6.275, 6.698, 16.62], [-0.626, 4.614, 23.956], [1.132, 8.575, 23.579], [1.32, 8.193, 18.71], [8.122, 1.86, 22.186], [8.262, 4.926, 16.141], [6.451, 0.508, 20.418], [4.506, 5.389, 14.357], [-1.08, 2.22, 14.901], [2.763, 1.529, 17.064], [4.858, 9.197, 15.752], [9.08, 5.666, 12.39], [4.257, 8.307, 18.636], [5.452, 2.108, 13.666], [1.578, 4.574, 15.834], [8.684, 9.378, 15.805], [1.469, 8.388, 14.319]]}, "run_times": ["melt and quench of 2 cells with the learned potential PET-MAD, 64 runs (156 atoms): 1,880 to 4,487 s each on 4 vCPUs (AMD EPYC, Intel Xeon).", "r²SCAN relaxation, 124 runs (156 atoms): 123 to 1,184 s each on 16 vCPUs (AMD EPYC, Intel Xeon).", "HSE06 single point, 4 runs (156 atoms): 455 to 1,571 s each on 16 vCPUs (AMD EPYC, Intel Xeon)."]}